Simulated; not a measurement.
{"formula": "Sr2AgZnN", "space_group": "P2_1/m", "property": "electric field gradients and quadrupole couplings", "method": {"name": "r²SCAN", "program": "dft", "known_error": "In our tests on 74 crystals, 83 quadrupole couplings of various elements lay typically 10% from the measured ones, and within 25% four times in five, though small ones can be far off."}, "notes": ["The gradients are for atoms at rest. Vzz is the tensor's principal value of largest size. A coupling is the size of eQVzz/h, for the isotope's tabulated quadrupole moment Q (Stone, IAEA, INDC(NDS)-0833, 2021). A site's number counts its element's sites in the structure's order."], "caution": "Some of these results are doubtful; see the notes after them.", "structure": {"cell": {"a": 7.294, "b": 4.031, "c": 8.62, "beta": 108.68}, "sites": [["Sr", "2e", 0.1876, 0.25, 0.3738], ["Sr", "2e", 0.1912, 0.25, 0.9618], ["Ag", "2e", 0.6804, 0.25, 0.303], ["Zn", "2e", 0.5478, 0.25, 0.7492], ["N", "2e", 0.8253, 0.25, 0.8339]], "relaxed_in": "r²SCAN", "starting_structure": "a calculated one from the Alexandria database"}, "values": {"sites": {"Sr1": {"Vzz_1e21_V_per_m2": 6.01, "asymmetry": 0.0, "isotope": "87Sr", "quadrupole_coupling_size_MHz": 44.3, "highest_NQR_line_MHz": 7.39}, "Sr2": {"Vzz_1e21_V_per_m2": -1.21, "asymmetry": 0.31, "isotope": "87Sr", "quadrupole_coupling_size_MHz": 8.95, "highest_NQR_line_MHz": 1.48}, "Ag": {"Vzz_1e21_V_per_m2": 9.12, "asymmetry": 0.84}, "Zn": {"Vzz_1e21_V_per_m2": -14.4, "asymmetry": 0.34, "isotope": "67Zn", "quadrupole_coupling_size_MHz": 42.5, "highest_NQR_line_MHz": 12.5}, "N": {"Vzz_1e21_V_per_m2": 2.02, "asymmetry": 0.15, "Vzz_axis": "towards a neighbouring Zn", "isotope": "14N", "quadrupole_coupling_size_MHz": 0.999, "highest_NQR_line_MHz": 0.786}}}, "ground_state": {"method": "r²SCAN", "program": "dft", "energy_above_hull_meV_per_atom": 68, "magnetic_order": "none"}, "notes_on_the_results": {"notes": ["By Löwdin's projections, N's p orbital along the axis of Vzz holds 1.42 electrons, and the two across it 1.48 each on average. These counts move charge from anions to cations, so they compare only between sites with like neighbours, and to about 0.03 electron. In our tests an imbalance of under 0.2 electron followed the gradient poorly.", "At Sr1, Sr2, Ag and Zn, a coarser mesh of k-points may change the gradient by up to a quarter, or by 0.04 × 10²¹ V/m² where it is small.", "Where the asymmetry is near 1, Vzz's sign and axis say little."]}, "run_times": {"this_property": ["r²SCAN single point with electric field gradients, 2 runs (10 atoms): 15 s (792 k-points) and 39 s (1,680 k-points) on 16 vCPUs (AMD EPYC).", "r²SCAN single point (10 atoms, 360 k-points): 18 s on 16 vCPUs (AMD EPYC).", "Together these used 19 vCPU-minutes."]}}